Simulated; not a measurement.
{"formula": "Rb5SbO4Cl2", "space_group": "Amm2", "property": "effective masses", "method": {"name": "r²SCAN+rVV10 without spin–orbit coupling or phonons, as the bare bands' conductivity masses, averaged over each edge's carriers at 300 K", "program": "The DFT code and BoltzTraP2 26.3.1", "known_error": "We have no test on bands as narrow as its holes', whose masses depend strongly on the functional, and whose real carriers often hop as small polarons, while in our tests the electrons' masses of 12 semiconductors were 8% off HSE06's."}, "notes": ["A carrier's mass is the harmonic mean over directions.", "The distance to the next band is the least at one k-point, among the states within 0.1 eV of the edge.", "Values are capped at 50 mₑ. A heavier mass is only rough, and the interpolation's noise can make it far too light.", "Coordinates of k are in the reciprocal axes of the conventional cell.", "The remaining notes are on the crystal's structure and ground state.", "The gap in r²SCAN+rVV10 is typically 20 to 30% too narrow, by our tests."], "caution": "Some of these results are doubtful; see the notes after them.", "structure": {"cell": {"a": 8.717, "b": 10.41, "c": 6.778}, "sites": [["Rb", "2a", 0, 0, 0], ["Rb", "8f", 0.2922, 0.1786, 0.3806], ["Sb", "2b", 0.5, 0, 0.887], ["O", "4c", 0.326, 0, 0.0539], ["O", "4e", 0.5, 0.1453, 0.7187], ["Cl", "4d", 0, 0.1955, 0.6488]], "relaxed_in": "r²SCAN+rVV10", "starting_structure": "a calculated one from the Alexandria database"}, "values": {"electron_mass_mₑ": 0.56, "electron_masses_by_direction_mₑ": {"along b": 0.51, "along c": 0.55, "along a": 0.62}, "electron_density_of_states_mass_mₑ": 0.54, "effective_density_of_conduction_states_at_300_K_per_cm3": 1e+19, "conduction_bottom_at": "Γ", "distance_to_the_next_conduction_band_eV": 2.07, "hole_mass_mₑ": 4.9, "hole_masses_by_direction_mₑ": {"along a": 1.7, "along c": "over 50", "along b": "over 50"}, "hole_density_of_states_mass_mₑ": 13, "effective_density_of_valence_states_at_300_K_per_cm3": 1.2e+21, "valence_top_at": "Γ", "distance_to_the_next_valence_band_eV": 0.02}, "ground_state": {"method": "r²SCAN+rVV10", "program": "dft", "energy_above_hull_meV_per_atom": 48, "magnetic_order": "none"}, "notes_on_the_results": {"notes": ["Holes, whose edge lies at Γ: 1.68 mₑ along a, 90 along c and 130 along b, with a harmonic mean of 4.89. Their density-of-states mass, with all bands and valleys, is 13.0 mₑ. At the edge's own wavevector, the next band lies 0.14 eV lower. Among the states within 0.1 eV of the edge, that vertical distance falls to about 0.02 eV.", "HSE06 puts the valence top at zone-boundary point k = (0, 1, 0), so the holes' masses may differ from these."]}, "run_times": {"this_property": ["r²SCAN+rVV10 single point with band energies, 5 runs (12 atoms, 32 k-points): from 4 s (bands at 40 k-points) to 32 s (bands at 247 k-points) on 16 vCPUs, summing to 89 s.", "r²SCAN+rVV10 single point with band energies (12 atoms, 32 k-points, bands at 1 k-point): 19 s on 4 vCPUs (Intel Xeon).", "BoltzTraP2, band interpolation and Boltzmann transport (12 atoms, 6 bands, 493 irreducible k-points): 5 s on 4 vCPUs (AMD EPYC).", "Together these used 25 vCPU-minutes."]}}